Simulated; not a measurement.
{"formula": "LiNbCl6", "space_group": "R-3", "property": "point defect", "of": {"defect": "interstitial H"}, "method": {"name": "DD-RSH-CAM supercell at one k-point, with the atoms held where r²SCAN+rVV10 left them after a search in PBEsol, and corrected for its size", "program": "VASP 6.6.1, with our DFT code for the band gap and the permittivities, and pydefect 0.10.1 for the correction"}, "notes": ["Charges from +1 to −1 were calculated, in a supercell of 48 atoms whose images lie 10.9 Å apart. There, at one mean-value k-point, away from Γ, VASP relaxed ten defect structures with PBEsol, and then, with r²SCAN+rVV10, the best at each charge that the defect held. A relaxation stops, often at its first step in the second functional, once it is predicted to gain under 4 meV more in the first or 8 meV in the second, and that gain is counted. One that runs out of steps may have up to 50 meV left. The size correction (after Kumagai and Oba) uses a static permittivity of 13.7 to 18.7 by axis.", "VASP then ran DD-RSH-CAM on four of the defect's structures and on the perfect cell, with the atoms held. Those are the states that were stable in r²SCAN or might become so, and the hybrid hasn't tested any other charge. The valence-band top is the perfect cell's highest level, moved by r²SCAN's step from its k-point to the true top, and the gap of 4.3 eV is DD-RSH-CAM's by our DFT code. DD-RSH-CAM's share of exact exchange falls from 100% at short range to 24% at long range, which is the inverse of the crystal's electronic permittivity, and is half way between at 0.4 Å. Where a band edge is made of d levels whose shell isn't full, DD-RSH-CAM's gap can be far too wide: by 1 to 3 eV in the monoxides from MnO to NiO (Liu et al., 2020, J. Phys.: Condens. Matter 32, 015502). In our tests it is 0.7 eV too wide in TiO₂, whose shell is empty, and in LiCoO₂, whose cobalt has no moment, it is 6.5 eV where HSE06 gives 4.2.", "Only its likeliest places were calculated, so a lower one may have been missed.", "The remaining notes are on the crystal's structure and ground state.", "The gap of a halide in r²SCAN+rVV10 is typically 25 to 35% too narrow, by our tests."], "caution": "Some of these results are doubtful; see the notes after them.", "values": {"stable_charges": null, "transition_levels": null}, "structure": {"cell": {"a": 6.137, "c": 16.871}, "sites": [["Li", "3a", 0, 0, 0], ["Nb", "3b", 0, 0, 0.5], ["Cl", "18f", 0, 0.3153, 0.5805]], "relaxed_in": "r²SCAN+rVV10", "starting_structure": "a calculated one from the Alexandria database"}, "ground_state": {"method": "r²SCAN+rVV10", "program": "our DFT code", "energy_above_hull_meV_per_atom": 21, "magnetic_order": "none"}, "notes_on_the_results": {"notes": ["The perfect crystal gains by a distortion that a defect or a carrier set off in another calculation, so it is probably unstable at 0 K, and these numbers are for the undistorted form.", "Its levels in DD-RSH-CAM aren't settled, since not every run finished soundly.", "Counting from the valence-band top, the study from r²SCAN+rVV10's energies, in HSE06's gap of 3.1 eV, has (+1/0) at 2.39 eV. That puts (+1/0) 0.73 eV below HSE06's conduction-band bottom. That study's energy at a charge of 0 isn't plain r²SCAN's, whose self-interaction tends to spread a carrier. The trapped electron's energy is taken from its orbital, as calculated in the same structure without that carrier.", "These further numbers aren't settled. By DD-RSH-CAM's own states, at +1, 0 and −1, (+1/0) lies 1.25 eV below the conduction-band bottom."], "on_the_method": {"known_error": "This sort of defect wasn't checked systematically, but donors' levels deeper than 0.1 eV were 0.4 eV from measured ones on average, and anion vacancies' 0.2 eV."}}, "run_times": {"this_property": ["Our DFT code, r²SCAN DFPT permittivity and Born charges with their ground state (8 atoms, 98 k-points, further k-points of its own for the field's response): 21 s on 16 vCPUs (Intel Xeon).", "Our DFT code, RPA@r²SCAN dielectric matrix at one q-point with its ground state (8 atoms, 4 k-points, 765 empty bands, 150 eV screening cutoff): 11 s on 16 vCPUs (Intel Xeon).", "Our DFT code, DD-RSH-CAM single point (8 atoms, 4×4×4 k-mesh): 23 s on 16 vCPUs (AMD EPYC).", "Our DFT code, DD-RSH-CAM's screened stand-in single point with band energies (8 atoms, 4×4×4 k-mesh, bands at 3 k-points): 40 s on 16 vCPUs (Intel Xeon).", "Our DFT code, r²SCAN single point, 2 runs (8 atoms): 3 s (4×4×4 k-mesh) and 5 s (6×6×6 k-mesh) on 4 vCPUs (Intel Xeon).", "Our DFT code, r²SCAN single point with band energies, 4 runs (8 atoms): from 4 s (4×4×4 k-mesh, bands at 26 k-points) to 5 s (4×4×4 k-mesh, bands at 30 k-points) on 4 vCPUs (Intel Xeon), summing to 18 s.", "Our DFT code, HSE06 single point with band energies (8 atoms, 4×4×4 k-mesh, bands at 3 k-points): 22 s on 16 vCPUs (AMD EPYC).", "Our DFT code, r²SCAN DFPT Γ-point phonons, permittivity and Born charges with their ground state (8 atoms, 98 k-points, further k-points of its own for the field's response): 18 s on 16 vCPUs (AMD EPYC).", "pydefect, finite-size charge corrections, 17 runs: 2 to 3 s each on 4 vCPUs (AMD EPYC), summing to 38 s.", "Its runs, timed or not, include those on the perfect crystal, and the semilocal search for the defect's structures."]}}